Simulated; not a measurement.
{"formula": "K3Ca3IO8", "space_group": "R-3m", "property": "relaxed structure and formation energy", "method": {"name": "r²SCAN", "program": "dft", "known_error": "On oxides and halides in our tests, it missed measured formation enthalpies by 0.07 eV per atom and volumes by 1% on average. Its competing phases and elements may have used any of our builds. Put on one zero, their energies agreed within 0.13 meV per atom in nine of ten, but about one magnetic run in fifty ended in another state."}, "notes": ["A learned potential took the relaxation's first steps, and DFT finished it. No distortion of lower symmetry was looked for, except any that an order of spins or orbitals brings, so the crystal may be unstable against one.", "The values with spin–orbit coupling rest on a further run, with no atom moved. All the others leave it out.", "The hull is built from a list of measured and predicted phases of these elements, in the same method. Most of those were relaxed by a learned potential and then loosely by DFT, which in a few left the potential's cell as it was.", "A label such as O1 counts that element's sites, in the structure's order.", "The formation energy is relative to bcc K, fcc Ca, solid I₂ and O₂ molecules.", "Our list of phases has no other structure of this formula, so none was compared.", "The gap in r²SCAN is typically 20 to 30% too narrow, by our tests."], "structure": {"cell": {"a": 6.859, "c": 18.581}, "sites": [["K", "9d", 0.5, 0, 0.5], ["Ca", "9e", 0.5, 0, 0], ["I", "3a", 0, 0, 0], ["O", "6c", 0, 0, 0.273], ["O", "18h", 0.1323, 0.8677, 0.0576]], "relaxed_in": "r²SCAN", "before_relaxation": {"source": "a calculated one from the Alexandria database", "space_group": "R-3m", "cell": {"a": 6.942, "c": 18.78}, "sites": [["K", "9d", 0.5, 0, 0.5], ["Ca", "9e", 0.5, 0, 0], ["I", "3a", 0, 0, 0], ["O", "6c", 0, 0, 0.2738], ["O", "18h", 0.1326, 0.8674, 0.0578]]}}, "values": {"formation_energy_eV_per_atom": -2.014, "energy_above_hull_meV_per_atom": 41, "cohesive_energy_eV_per_atom": 4.2, "band_gap_eV": 1.24, "gap_is_direct": true, "least_direct_gap_eV": 1.24, "density_g_per_cm3": 3.24, "volume_Å3_per_atom": 16.82, "magnetic_order": "none", "formation_energy_with_spin_orbit_eV_per_atom": -2.008, "band_gap_with_spin_orbit_eV": 1.24, "least_direct_gap_with_spin_orbit_eV": 1.24, "dimensions_of_bonding": 3, "is_polar": false, "nearest_neighbours_Å": {"I–O": 1.9, "Ca–O": 2.28, "K–O": 2.72}, "neighbours": {"K": "6 O (4 at 2.72 and 2 at 2.80 Å)", "Ca": "6 O (2 at 2.28 and 4 at 2.46 Å)", "I": "6 O at 1.90 Å [IO₆ octahedron]", "O1": "3 Ca at 2.28 Å and 3 K at 2.80 Å", "O2": "1 I at 1.90 Å, 2 Ca at 2.46 Å and 2 K at 2.72 Å"}, "shortest_distances_of_other_pairs_Å": {"K–K": 3.43, "Ca–Ca": 3.43, "K–Ca": 3.68}, "lowest_mixture_of_other_formulas": [{"formula": "K5IO6", "space_group": "C2/m", "share_of_atoms": 0.4, "formation_energy_eV_per_atom": -1.368, "structure_is_by_analogy": true}, {"formula": "KCa2IO6", "space_group": "Pmn2_1", "share_of_atoms": 0.333, "formation_energy_eV_per_atom": -1.948, "structure_is_by_analogy": true}, {"formula": "CaO", "space_group": "Fm-3m", "share_of_atoms": 0.267, "formation_energy_eV_per_atom": -3.219, "structure_is_from": "the Materials Project"}], "energy_above_that_mixture_meV_per_atom": 41}, "notes_on_the_results": {"notes": ["Through its 6 O, Ca shares edges with 4 Ca and 2 I. Through its 6 O, I shares edges with 6 Ca. That count leaves out K.", "No moments survive from a start with parallel spins.", "The band gap is direct, at Γ."]}, "run_times": {"relaxation_and_ground_state": ["The learned potential PET-MAD, first guess at the structure, which DFT may not use (15 atoms): 10 s on 4 vCPUs (AMD EPYC).", "r²SCAN single point, 3 runs (15 atoms): from 10 s (3×3×3 k-mesh) to 20 s (196 k-points) on 4 vCPUs (Intel Xeon), summing to 44 s.", "r²SCAN relaxation (15 atoms, 50 k-points, 6 steps): 17 s on 4 vCPUs (Intel Xeon).", "r²SCAN single point with band energies, 2 runs (15 atoms, 50 k-points): 11 s (bands at 3 k-points) and 22 s (bands at 32 k-points) on 4 vCPUs (Intel Xeon).", "r²SCAN+SOC single point with band energies (15 atoms, 3×3×3 k-mesh, bands at 9 k-points): 16 s on 16 vCPUs (Intel Xeon).", "Together these used 11 vCPU-minutes."]}}